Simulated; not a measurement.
{"formula": "CsInUBr6", "space_group": "P-31c", "property": "magnetic ordering temperature, exchange couplings and magnons", "method": {"name": "r²SCAN+U (U = 1 eV on uranium) fit to collinear orders' energies, with a classical Monte Carlo", "program": "The DFT code and UppASD 6.0.2", "known_error": "Our tests had too few crystals with such spins to give its error."}, "notes": ["These values belong to the calculated collinear order, which may well not be the real one, and another order would have others.", "The couplings are from the energies of collinear orders, with the relaxed crystal held. 9 runs were made, in cells of up to 36 atoms. The k-meshes have 9 to 18 points.", "The Curie–Weiss temperature is much rougher than an ordering temperature, and can have the wrong sign where couplings compete.", "With the same couplings, quantum spins S would have mean-field and Curie–Weiss temperatures (S + 1)/S times as large as these classical ones.", "With a U the couplings and magnons may still be too strong. Classical spins order too low, which can hide that in the temperature.", "The remaining notes are on the crystal's structure and ground state.", "The ground state's moments on uranium are the spins alone, without the orbital moments that spin–orbit coupling brings. The real moments on uranium, and their order, may be quite different, or they may vanish.", "In our tests on UO₂, CeO₂ and CeF₃, the gap in r²SCAN+U was about 1 to 3 eV too narrow (against the measured gaps in Chen and Kaltsoyannis, J. Phys. Chem. C 126, 11426, 2022; Lukens et al., Chemical Science, 2023; and Itoh et al., Journal of Luminescence, 2009).", "With spin–orbit coupling a gap in r²SCAN+U is usually too narrow, so it needn't be nearer the real one than the gap without.", "r²SCAN+U can choose the wrong magnetic order, or give one to a crystal that really has none."], "caution": "Some of these results are doubtful; see the notes after them.", "structure": {"cell": {"a": 8.125, "c": 14.422}, "sites": [["Cs", "2b", 0, 0, 0], ["In", "2c", "1/3", "2/3", 0.25], ["U", "2d", "2/3", "1/3", 0.25], ["Br", "12i", 0.0434, 0.397, 0.6373]], "relaxed_in": "r²SCAN+U (U = 1 eV on uranium)", "starting_structure": "a calculated one from the Alexandria database"}, "values": {"curie_temperature_K": null}, "ground_state": {"method": "r²SCAN+U", "program": "dft", "energy_above_hull_meV_per_atom": 67, "magnetic_order": "ferromagnetic", "kind_of_order_is_decided_in_this_method": false}, "notes_on_the_results": {"notes": ["Because of the f moments of U, none of the figures below is given as a value.", "They are fitted to E = −Σ J e·e over pairs of unit vectors, so a positive J favours parallel spins. There are 2 couplings, out to 8.6 Å, which take in those of longer bonds. Of the couplings, 1 is too small to tell from none, and taken as none. The fit misses the energies by 0.01 meV per spin, where those energies span 0.11 meV per spin. The spins are U 2.0 μB, by the orders' net moments. Spin–orbit coupling is left out, and the functional describes the f moments of U badly, so what follows may be far from the truth. One of the orders lies 0.10 meV per spin below the calculated order.", "The chief couplings in meV, each with the first atom's number of such neighbours: U–U −0.03 (6 at 8.13 Å).", "All of one atom's couplings add up to: U −0.15 meV.", "Cooled in UppASD, the model ends in a spiral or canted state, 0.11 meV per spin below this order. In that state the U–U pairs at 8.13 Å that are parallel in this order have a mean cosine of −0.50.", "In a classical Monte Carlo (UppASD) the cooled state orders at 0.09 K, against 0.29 K in mean field. That state isn't the collinear order that was calculated. In one direction its order has next to no stiffness, since its layers or chains are hardly coupled or since couplings cancel, and a lone layer or chain of such spins never quite orders. So the Monte Carlo's figure is only an estimate: the temperature at which the order spreads across the finite sample that was simulated, or across one of its layers. Whether and where the real crystal orders would depend on its anisotropy and on quantum fluctuations, which are left out. The Curie–Weiss temperature is −0.59 K for these classical spins.", "The remaining notes are on the crystal's structure and ground state.", "The magnetic order is undecided, since the lowest states are too close to rank with confidence. The spins lie 8.1 Å or more apart and hardly couple, so they would be paramagnetic at all but the lowest temperatures."]}, "run_times": {"this_property": ["r²SCAN+U single point, 2 runs (18 atoms, 18 k-points, spin-polarised): 56 to 74 s each on 4 vCPUs (Intel Xeon).", "r²SCAN+U single point, 7 runs (36 atoms, spin-polarised): from 31 s to 60 s (both of those: 9 k-points) on 16 vCPUs (Intel Xeon), summing to 5.4 min.", "UppASD, classical Heisenberg Monte Carlo temperature scan with the model's ground state (2 spins and 6 couplings per cell, supercells of some thousands of spins): 56 s on 16 vCPUs (AMD EPYC).", "Together these used 1.8 vCPU-hours."]}}